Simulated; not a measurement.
{"formula": "Ba3TeS2", "space_group": "Immm", "property": "relaxed structure and formation energy", "method": {"name": "r²SCAN+rVV10", "program": "dft"}, "notes": ["A learned potential took the relaxation's first steps, and DFT finished it. No distortion of lower symmetry was looked for, except any that an order of spins or orbitals brings, so the crystal may be unstable against one.", "The values with spin–orbit coupling rest on a further run, with no atom moved. All the others leave it out.", "The hull is built from a list of measured and predicted phases of these elements, in the same method. Most of those were relaxed by a learned potential and then loosely by DFT, which in a few left the potential's cell as it was.", "A label such as Ba1 counts that element's sites, in the structure's order.", "The formation energy is relative to bcc Ba, trigonal Te and orthorhombic S₈.", "The gap in r²SCAN+rVV10 is typically 20 to 30% too narrow, by our tests.", "With spin–orbit coupling a gap in r²SCAN+rVV10 is usually too narrow, so it needn't be nearer the real one than the gap without."], "values": {"formation_energy_eV_per_atom": -2.292, "energy_above_hull_meV_per_atom": 45, "cohesive_energy_eV_per_atom": 4.85, "band_gap_eV": 2.0, "gap_is_direct": false, "least_direct_gap_eV": 2.23, "density_g_per_cm3": 4.63, "volume_Å3_per_atom": 36.1, "magnetic_order": "none", "formation_energy_with_spin_orbit_eV_per_atom": -2.29, "band_gap_with_spin_orbit_eV": 1.86, "least_direct_gap_with_spin_orbit_eV": 2.07, "dimensions_of_bonding": 3, "is_polar": false, "nearest_neighbours_Å": {"Ba–S": 3.16, "Ba–Te": 3.33}, "neighbours": {"Ba1": "4 S at 3.28 Å and 2 Te at 3.33 Å [BaS₄Te₂ octahedron]", "Ba2": "4 S (2 at 3.16 and 2 at 3.34 Å) and 2 Te at 3.45 Å [BaS₄Te₂ octahedron, angles 85 to 94°]", "Te": "6 Ba (2 at 3.33 and 4 at 3.45 Å)", "S": "6 Ba (2 at 3.16, 2 at 3.28 and 2 at 3.34 Å)"}, "lowest_mixture_of_other_formulas": [{"formula": "BaS", "space_group": "Fm-3m", "share_of_atoms": 0.667, "formation_energy_eV_per_atom": -2.448, "structure_is_from": "the Materials Project"}, {"formula": "BaTe", "space_group": "Fm-3m", "share_of_atoms": 0.333, "formation_energy_eV_per_atom": -2.114, "structure_is_from": "the Materials Project"}], "energy_above_that_mixture_meV_per_atom": 45}, "structure": {"cell": {"a": 4.641, "b": 6.661, "c": 14.014}, "sites": [["Ba", "2a", 0, 0, 0], ["Ba", "4i", 0, 0, 0.3182], ["Te", "2d", 0.5, 0, 0.5], ["S", "4j", 0.5, 0, 0.165]], "relaxed_in": "r²SCAN+rVV10", "before_relaxation": {"source": "a calculated one from the Alexandria database", "space_group": "Immm", "cell": {"a": 4.68, "b": 6.739, "c": 14.178}, "sites": [["Ba", "2a", 0, 0, 0], ["Ba", "4i", 0, 0, 0.3182], ["Te", "2d", 0.5, 0, 0.5], ["S", "4j", 0.5, 0, 0.1655]]}}, "notes_on_the_results": {"notes": ["Through its 2 Te and 4 S, each Ba shares edges with 12 Ba, and corners with 6 Ba (Ba–S/Te–Ba 172 to 180°).", "Another structure of this formula, one from OQMD in space group P-3m1, lies 18 meV per atom below the crystal. That structure has a formation energy of −2.310 eV per atom and 35.9 Å³ per atom, and is listed with 6 atoms in its primitive cell. On its own mesh of k-points, that structure's gap is 1.9 eV in r²SCAN+rVV10.", "No moments survive from a start with parallel spins.", "The band gap is indirect, from Γ to the zone-boundary point k = (0.5, 0, 0.5). The least direct gap lies at the zone-boundary point k = (0, 0, 1). Here k is in the reciprocal axes of the conventional cell."], "on_the_method": {"known_error": "On compounds with a large volume per atom in our tests, it missed measured formation enthalpies by 0.06 eV per atom and volumes by 1.7% on average. Its competing phases and elements may have used any of our builds. Put on one zero, their energies agreed within 0.13 meV per atom in nine of ten, but about one magnetic run in fifty ended in another state."}}, "run_times": {"relaxation_and_ground_state": ["The learned potential PET-MAD, first guess at the structure, which DFT may not use (6 atoms): 15 s on 4 vCPUs (AMD EPYC).", "r²SCAN+rVV10 single point, 2 runs (6 atoms): 4 s (24 k-points) and 9 s (48 k-points, spin-polarised) on 4 vCPUs (AMD EPYC).", "r²SCAN+rVV10 relaxation (6 atoms, 48 k-points, 5 steps): 8 s on 4 vCPUs (AMD EPYC).", "r²SCAN+rVV10 relaxation (6 atoms, 200 k-points, 3 steps): 6 s on 16 vCPUs (AMD EPYC).", "r²SCAN+rVV10 single point with band energies, 2 runs (6 atoms, 48 k-points): 12 s (bands at 33 k-points) and 14 s (bands at 78 k-points) on 4 vCPUs (AMD EPYC).", "r²SCAN+rVV10+SOC single point with band energies (6 atoms, 24 k-points, bands at 10 k-points): 8 s on 4 vCPUs (AMD EPYC).", "r²SCAN+rVV10+SOC single point with band energies (6 atoms, 24 k-points, with a search for the band edges over many further k-points): 10 s on 16 vCPUs (AMD EPYC).", "Together these used 8.9 vCPU-minutes."]}}